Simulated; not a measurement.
{"formula": "Pb2OClF", "space_group": "Cmme", "property": "orbital make-up of the electronic states", "method": {"name": "r²SCAN, with Löwdin's projections of the states", "program": "our DFT code", "known_error": "In our tests on 61 crystals, our DFT code and VASP agreed within 0.05 eV on a centre and 1 point on a share nine times in ten, but another choice of orbitals often changes a share by 10 to 60% of itself, and typically moves a centre by 0.1 eV, or by 0.3 for an early metal's d and 0.7 for a metal's p."}, "notes": ["Our DFT code projects the states on free atoms' orbitals, made orthogonal by Löwdin's method, and our own script averages over energy, so counts and shares are approximate.", "A shell's centre is the mean energy of the middle 80% of its filled states, over all its element's atoms, and its marks are the means around their 10% and 90% points. Its count includes its share of the bonds, so a formally empty shell has one too.", "What a shell has below the lowest energy that is counted, as in the 2s bands of N, O and F, is left out, so its count can be short.", "Energies are from the valence-band top, and states are counted down to −12 eV, or −17 for Pb 6s. A shell may have gaps between its marks, so its centre is a mean and needn't be a level. Weight in a distant band can pull a mark far out, and the centre too.", "The shares of the highest filled and the lowest empty state are means over any states that are degenerate with them. Those within 0.3 eV can differ, since a flatter band nearby can outweigh that state.", "The rest of the states lies in shells that aren't named, such as most elements' outer s, or in no orbital, as between the atoms.", "These states are calculated without spin–orbit coupling, which would split Pb 6p.", "The remaining notes are on the crystal's structure and ground state.", "The gap in r²SCAN is typically 20 to 30% too narrow, by our tests.", "With spin–orbit coupling a gap in r²SCAN is usually too narrow, so it needn't be nearer the real one than the gap without."], "structure": {"cell": {"a": 5.757, "b": 12.635, "c": 5.784}, "sites": [["Pb", "8m", 0, 0.1025, 0.2204], ["O", "4a", 0.25, 0, 0], ["Cl", "4g", 0, 0.25, 0.7845], ["F", "4b", 0.25, 0, 0.5]], "relaxed_in": "r²SCAN", "starting_structure": "a measured one from the Crystallography Open Database"}, "values": {"filled_shells": {"Pb 6s": {"electrons_per_atom": 1.8, "centre_eV": -5.37, "lower_mark_eV": -7.1, "upper_mark_eV": -0.5}, "Pb 6p": {"electrons_per_atom": 1.0, "centre_eV": -2.6, "lower_mark_eV": -4.4, "upper_mark_eV": -0.5}, "O 2p": {"electrons_per_atom": 4.9, "centre_eV": -1.9, "lower_mark_eV": -5.6, "upper_mark_eV": -0.4}, "Cl 3p": {"electrons_per_atom": 5.5, "centre_eV": -1.59, "lower_mark_eV": -3.0, "upper_mark_eV": -0.7}, "F 2p": {"electrons_per_atom": 5.6, "centre_eV": -3.66, "lower_mark_eV": -5.4, "upper_mark_eV": -2.1}}, "shares_within_0.3_eV_of_the_valence_band_top_percent": {"O 2p": 38, "Pb 6s": 23, "Cl 3p": 21, "Pb 6p": 10, "F 2p": 7, "the rest": 1}, "shares_within_0.3_eV_of_the_conduction_band_bottom_percent": {"Pb 6p": 79, "Pb 6s": 2, "Cl 3p": 2, "O 2p": 1, "F 2p": 1, "the rest": 16}, "shares_of_the_highest_filled_state_percent": {"Cl 3p": 33, "O 2p": 32, "Pb 6s": 20, "Pb 6p": 9, "F 2p": 5, "the rest": 1}, "shares_of_the_lowest_empty_state_percent": {"Pb 6p": 81, "Cl 3p": 1, "Pb 6s": 1, "the rest": 17}}, "ground_state": {"method": "r²SCAN", "program": "our DFT code", "energy_above_hull_meV_per_atom": 0, "magnetic_order": "none"}, "run_times": {"this_property": ["Our DFT code, r²SCAN single point with density of states (10 atoms, 5×5×5 k-mesh, 1,210-point k-mesh for the density of states): 19 s on 16 vCPUs (AMD EPYC)."]}}